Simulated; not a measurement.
{"material": "amorphous Ga₁O₁.₂₉N₀.₁₄ on GaN", "family": "amorphous insulators on GaN and silicon carbide", "design": {"channel": "GaN", "host": "Ga", "guest": null, "share": 0.1, "nitrogen": 0.1}, "what": "band alignment of amorphous Ga₁O₁.₂₉N₀.₁₄ on GaN(0001)", "method": "The line-up is the mean of 10 stacks in r²SCAN, and the insulator's edges are the median of 6 vibrating cells in dielectric-dependent PBE0. All were quenched with the learned potential PET-MAD. The channel's edges are HSE06's, with spin–orbit coupling. The code is our DFT code, but for the channel's lattice and spin–orbit shift and the permittivity, which are VASP's. The interfaces are abrupt, with no interlayer. A stack has a gap if r²SCAN gives it over 0.3 eV at its one k-point. The others are averaged in, and the barriers are unsound if they are the majority. The optical permittivity is from r²SCAN in VASP.", "check_against_measurements": {"summary": "Barriers for holes were compared with 18 photoemission values from three groups, mostly of simple oxides on GaN. A change of insulator within one group's values was 0.63 eV off, against 1.03 eV for predicting no change, but among the metal oxides alone it was hardly better than predicting no change. Barriers for electrons failed the same check (1.6 eV off, no better than no change), and oxynitrides, the interface's own dipole and the other properties are unchecked.", "properties": {"barrier for holes": {"bar": "missed, with an error in a change of 0.63 eV, where 0.5 was allowed and predicting no change gives 1.03", "least_change_taken_as_resolved": "0.65 eV"}}, "failed": {"barrier for electrons": "an error in a change of 1.63 eV, against a bar of 0.50 and 1.60 for predicting no change"}}, "known_limit": "Against 12 measured cases on GaN and SiC, ten of this method's conduction edges were within about 0.8 eV, as often high as low. MgO's was about 3 eV too low, and that of an oxide of Al and Ti 1.5 eV too high. So a change in the barrier for electrons between insulators was no better than predicting none.", "caveats": ["By our own rule, a cell is partly crystallised if its cations' strongest Bragg peak is over half a perfect crystal's. Glassy ones have 0.15 to 0.4 of it, and some lie between.", "The hybrid's gaps of these glasses can miss those of real films by about 2 eV either way. Silica's is 9.9 eV against a measured 8.9 (Afanas'ev and Stesmans, 2000), and MgO's barriers on GaN are 2.3 eV for holes and 0.1 for electrons, against a measured 1.2 and 2.8 (Supardan and colleagues, 2019)."], "against_photoemission": "This very pair wasn't compared. In the check's Ga₂O₃ on GaN, the insulator's conduction edge over the channel's valence edge is 0.38 eV below one group's measured value, and the barrier for holes is within 0.1 eV of one group's measured value. Nitrogen moves the valence edge, and this design may miss by another amount.", "percent_of_stacks_with_a_gap": 100.0, "channel_gap_ev": 3.154, "values": {"electron_barrier_ev": 0.263, "hole_barrier_ev": 0.87, "insulator_gap_ev": 4.286, "density_g_cm3": 5.039, "optical_permittivity": 3.616}, "standard_errors_of_sampling": {"electron_barrier_ev": 0.099, "hole_barrier_ev": 0.115, "insulator_gap_ev": 0.096, "density_g_cm3": 0.043, "optical_permittivity": 0.036}, "partly_crystallised_but_counted_with_the_rest": {"stacks": "0 of 10", "cells_of_the_glass": "0 of 6"}, "definitions": "The barrier for holes is the channel's valence edge less the insulator's, and that for electrons is the insulator's conduction edge less the channel's. By our own rule, the glass's valence edge passes over one filled level for every 20 anions, which in oxides usually puts it 0.2 to 0.7 eV under the highest, and with nitrogen can put it further. Its conduction edge passes over up to as many empty levels that are spread over fewer than ten atoms.", "run_times": ["r²SCAN and HSE06 on the channel's crystal in our DFT code (4 atoms): 11 s on 16 vCPUs (Intel Xeon).", "melt, quench and vibrations of the glass with PET-MAD, 6 runs (124 atoms): 2,705 to 3,780 s each on 4 vCPUs (AMD EPYC).", "r²SCAN relaxation of the glass in our DFT code, 6 runs (124 atoms): 162 to 2,187 s each on 16 vCPUs (AMD EPYC, Intel Xeon).", "levels of the glass in our DFT code, once with HSE06 and twice with dielectric-dependent PBE0, 6 runs (124 atoms): 413 to 1,172 s each on 16 vCPUs (AMD EPYC, Intel Xeon).", "melt and quench of the insulator on the channel with PET-MAD, 10 runs (310 atoms): 1,647 to 2,673 s each on 16 vCPUs (AMD EPYC).", "r²SCAN relaxation of the stack in our DFT code, 10 runs (400 atoms): 350 to 1,245 s each on 16 vCPUs (AMD EPYC, Intel Xeon)."]}